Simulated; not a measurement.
{"formula": "BaNiZn", "space_group": "Pnma", "property": "relaxed structure and formation energy", "method": {"name": "r²SCAN", "program": "dft", "known_error": "On alloys and other crystals with few anions or none in our tests, it missed measured formation enthalpies by 0.05 eV per atom and volumes by 1.5% on average. Its competing phases and elements may have used any of our builds. Put on one zero, their energies agreed within 0.13 meV per atom in nine of ten, but about one magnetic run in fifty ended in another state."}, "notes": ["DFT took every step of the relaxation. No distortion of lower symmetry was looked for, except any that an order of spins or orbitals brings, so the crystal may be unstable against one.", "The hull is built from a list of measured and predicted phases of these elements, in the same method. Most of those were relaxed by a learned potential and then loosely by DFT, which in a few left the potential's cell as it was.", "In our tests the cohesive energies of 22 transition metals missed by 0.4 eV per atom on average, and a compound carries its elements' errors in proportion.", "The states at the Fermi level are averaged over about 0.1 eV.", "The formation energy is relative to bcc Ba, ferromagnetic fcc Ni and hcp Zn.", "Our list of phases has no other structure of this formula, so none was compared."], "caution": "Some of these results are doubtful; see the notes after them.", "structure": {"cell": {"a": 8.251, "b": 4.193, "c": 9.249}, "sites": [["Ba", "4c", 0.0069, 0.25, 0.2092], ["Ni", "4c", 0.4143, 0.25, 0.9868], ["Zn", "4c", 0.2035, 0.25, 0.5439]], "relaxed_in": "r²SCAN", "before_relaxation": {"source": "a guess, made by putting other elements into a known structure and scaling its cell", "space_group": "Pnma", "cell": {"a": 7.54, "b": 4.611, "c": 7.848}, "sites": [["Ba", "4c", 0.0082, 0.25, 0.1949], ["Ni", "4c", 0.3069, 0.25, 0.9057], ["Zn", "4c", 0.1712, 0.25, 0.5822]]}}, "values": {"formation_energy_eV_per_atom": -0.067, "energy_above_hull_meV_per_atom": 102, "cohesive_energy_eV_per_atom": 2.79, "band_gap_eV": 0.0, "states_at_fermi_level_per_eV_per_atom": 0.39, "unenhanced_sommerfeld_coefficient_mJ_per_K2_per_mol_of_atoms": 0.92, "density_g_per_cm3": 5.43, "volume_Å3_per_atom": 26.66, "magnetic_order": "none", "dimensions_of_bonding": 3, "is_polar": false, "nearest_neighbours_Å": {"Ni–Zn": 2.37, "Ba–Ni": 2.91}, "neighbours": {"Ba": "3 Ni (1 at 2.91 and 2 at 3.38 Å) and 6 Zn at 3.43 to 3.55 Å", "Ni": "3 Zn (2 at 2.37 and 1 at 2.40 Å), 2 Ni at 2.54 Å and 3 Ba (1 at 2.91 and 2 at 3.38 Å)", "Zn": "3 Ni (2 at 2.37 and 1 at 2.40 Å) and 6 Ba at 3.43 to 3.55 Å"}, "lowest_mixture_of_other_formulas": [{"formula": "BaNi2Zn", "space_group": "R-3m", "share_of_atoms": 0.444, "formation_energy_eV_per_atom": -0.142, "structure_is_from": "OQMD"}, {"formula": "Ba2Zn", "space_group": "I4/mmm", "share_of_atoms": 0.333, "formation_energy_eV_per_atom": -0.149, "structure_is_from": "the Materials Project"}, {"formula": "NiZn", "space_group": "P4/mmm", "share_of_atoms": 0.222, "formation_energy_eV_per_atom": -0.254, "structure_is_from": "the Materials Project"}], "energy_above_that_mixture_meV_per_atom": 102}, "notes_on_the_results": {"notes": ["The crystal's relaxation moved far from the starting structure.", "Started from a learned potential's guess instead, DFT relaxes the crystal into another form, which isn't clearly lower.", "No lower state came from starting with parallel or opposed spins."]}, "run_times": {"relaxation_and_ground_state": ["The learned potential PET-OMat, first guess at the structure, which DFT may not use (12 atoms): 15 s on 4 vCPUs (AMD EPYC).", "r²SCAN single point, 16 runs (12 atoms): from 16 s (112 k-points, light settings) to 66 s (108 k-points, spin-polarised, light settings) on 4 vCPUs (Intel Xeon), summing to 9.8 min.", "r²SCAN single point, 8 runs: from 9 s (12 atoms, 108 k-points, spin-polarised, light settings) to 32 s (24 atoms, 54 k-points, spin-polarised, light settings) on 16 vCPUs, summing to 2.2 min.", "r²SCAN relaxation, 3 runs (12 atoms): from 7 s (60 k-points, 4 steps) to 13 s (126 k-points, 4 steps) on 16 vCPUs, summing to 31 s.", "r²SCAN relaxation (12 atoms, 54 k-points, 13 steps): 94 s on 4 vCPUs (Intel Xeon).", "r²SCAN single point with band energies (12 atoms, 160 k-points, bands at 156 k-points): 18 s on 16 vCPUs (Intel Xeon).", "Together these used 94 vCPU-minutes."]}}